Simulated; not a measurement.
{"formula": "PS2F", "space_group": "Pnna", "property": "effective masses", "method": {"name": "r²SCAN+rVV10 without spin–orbit coupling or phonons, as the bare bands' conductivity masses, averaged over each edge's carriers at 300 K", "program": "The DFT code and BoltzTraP2 26.3.1", "known_error": "In our tests against HSE06 with spin–orbit coupling, r²SCAN's mean masses were 8% off for the electrons of 12 semiconductors and 13% off for the holes of nine, which were mostly too light."}, "notes": ["A carrier's mass is the harmonic mean over directions.", "The distance to the next band is the least at one k-point, among the states within 0.1 eV of the edge.", "Coordinates of k are in the reciprocal axes of the conventional cell.", "The remaining notes are on the crystal's structure and ground state.", "The gap in r²SCAN+rVV10 is typically 20 to 30% too narrow, by our tests."], "values": {"electron_mass_mₑ": 1.1, "electron_masses_by_direction_mₑ": {"along a": 0.54, "along b": 1.8, "along c": 3.1}, "electron_density_of_states_mass_mₑ": 1.4, "effective_density_of_conduction_states_at_300_K_per_cm3": 4.2e+19, "conduction_bottom_at": "Γ", "distance_to_the_next_conduction_band_eV": 0.15, "hole_mass_mₑ": 0.84, "hole_masses_by_direction_mₑ": {"along a": 0.31, "along c": 4.6, "along b": 7.0}, "hole_density_of_states_mass_mₑ": 3.2, "effective_density_of_valence_states_at_300_K_per_cm3": 1.5e+20, "valence_top_at": "near k = (0.2, 0, 0)", "distance_to_the_next_valence_band_eV": 0.06}, "structure": {"cell": {"a": 5.874, "b": 6.313, "c": 9.114}, "sites": [["P", "4c", 0.25, 0, 0.0492], ["S", "8e", 0.0529, 0.2242, 0.9507], ["F", "4c", 0.25, 0, 0.2233]], "relaxed_in": "r²SCAN+rVV10", "starting_structure": "a calculated one from the Alexandria database"}, "ground_state": {"method": "r²SCAN+rVV10", "program": "dft", "energy_above_hull_meV_per_atom": 112, "magnetic_order": "none"}, "notes_on_the_results": {"notes": ["The remaining notes are on the crystal's structure and ground state.", "The crystal's relaxation began in space group P2_1/c with 16 atoms in the primitive cell, and ended within 0.03 Å of the higher symmetry of space group Pnna."]}, "run_times": {"this_property": ["r²SCAN+rVV10 single point with band energies, 6 runs (16 atoms, 36 k-points): from 9 s (bands at 48 k-points) to 16 s (bands at 320 k-points) on 16 vCPUs (AMD EPYC), summing to 81 s.", "r²SCAN+rVV10 single point with band energies (16 atoms, 36 k-points, bands at 1 k-point): 10 s on 4 vCPUs (AMD EPYC).", "BoltzTraP2, band interpolation and Boltzmann transport (16 atoms, 6 bands, 833 irreducible k-points): 28 s on 4 vCPUs (AMD EPYC).", "Together these used 24 vCPU-minutes."]}}